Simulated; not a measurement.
{"formula": "Sc6Sb2Te3Se", "space_group": "C2/m", "property": "optical response and colour of a metal", "method": {"name": "r²SCAN", "program": "dft", "known_error": "In our tests on 21 metals, its reflectance near 633 nm missed the measured one by 4 percentage points in the median, but by 19 to 28 in copper, TiN and AuAl₂, and in an earlier test by 38 in VN."}, "notes": ["The spectrum is that of independent particles, without local fields or spin–orbit coupling. The free electrons' damping isn't calculated, but taken as 0.1 eV. The transitions between bands are smeared by 0.1 eV, and their lifetimes, which would smooth peaks and dips, are left out.", "A reflectance is a flat surface's at normal incidence, and the colour is that of its mirror reflection in daylight. They and ε are means over polarisations. The film is free-standing and has that mean ε, and the sunlight is AM1.5G. The sphere is far smaller than the wavelength, and a value for a range is a mean over photon energy. The dip is the lowest clear local minimum from 390 to 750 nm, and its place is only rough.", "The lowest plasmon is taken as the first energy at which ε₁ rises through zero with an ε₂ under 2, or under 5 if that zero is sharp. The strongest peak of energy loss can lie far higher. Over 8 eV ε₁ often grazes zero, so the plasmon can be many eV wide, and another zero could have counted. Its energy hasn't been tested against measurement."], "values": {"unscreened_plasma_energy_of_free_electrons_eV": 2.62, "least_unscreened_plasma_energy_over_polarisations_eV": 2.03, "polarisation_of_plasmon_and_onset": "in the direction in which the crystal conducts best", "lowest_plasmon_eV": 16.37, "interband_onset_eV": null, "reflectance_percent": {"450 nm": 32, "550 nm": 32, "633 nm": 31, "650 nm": 32}, "permittivity_at_633_nm": {"ε1": 4.5, "ε2": 7.7}, "dip_in_reflectance": {"wavelength_nm": 580, "reflectance_percent": 31}, "interband_ε2": {"0.5 eV": 47, "0.75 eV": 17, "1 eV": 12, "1.25 eV": 8.3, "1.5 eV": 8.3, "2 eV": 7.6, "3 eV": 8.2, "5 eV": 7.6}, "colour_CIELAB": {"L*": 63, "a*": 0, "b*": -1, "C*": 1}, "sunlight_absorbed_by_an_opaque_piece_percent": 59, "daylight_through_a_10_nm_film_percent": 48, "width_of_hyperbolic_range_eV": 0.0, "absorption_of_a_small_sphere_in_water_um2_per_um3": {"400 to 700 nm": 15, "700 to 1350 nm": 12}, "mean_interband_ε2_from_800_to_2500_nm": 15}, "structure": {"cell": {"a": 18.011, "b": 4.103, "c": 8.245, "beta": 103.62}, "sites": [["Sc", "4i", 0.1532, 0, 0.5825], ["Sc", "4i", 0.1671, 0, 0.0744], ["Sc", "4i", 0.4983, 0, 0.278], ["Sb", "4i", 0.3333, 0, 0.1688], ["Te", "2a", 0, 0, 0], ["Te", "4i", 0.3313, 0, 0.665], ["Se", "2c", 0, 0, 0.5]], "relaxed_in": "r²SCAN", "starting_structure": "a calculated one from the Alexandria database"}, "ground_state": {"method": "r²SCAN", "program": "dft", "energy_above_hull_meV_per_atom": 49, "magnetic_order": "none"}, "notes_on_the_results": {"notes": ["The free electrons' plasma energy is 2.62 eV (3.3 along b, 2.4 at 5° from c and 2.0 nearly perpendicular to the bc plane). The plasmon is given for light polarised in the direction in which the crystal conducts best. That polarisation's ε₁ first rises through zero at 1.33 eV, but with an ε₂ of 6.0 that is too damped to count as a plasmon. The lowest zero that is sharp, or has little loss, is the plasmon at 16.37 eV.", "Up to 8 eV, the mean ε₂ of the transitions between bands has a local peak of 11 at 4.1 eV. For light polarised in the direction in which the crystal conducts best, the ε₂ of the transitions between bands is already over 1 at 0.3 eV, the lowest energy that is looked at, so no onset is given. A clear window, in which it stays under 1 just above the plasmon, is looked for only where the plasmon lies under 5 eV.", "At 633 nm, depending on the polarisation, the reflectance runs from 30 to 34%, a contrast of 4 points.", "Between 0.5 and 5 eV, a small sphere of it in water absorbs with its most prominent peak at 1.21 eV, where its cross-section for each volume is 16 μm² per μm³ and ε is −2.9 + 6.0i for the polarisation that absorbs most. By 5 eV that cross-section has risen further, to 54. The sphere's plasmon needs ε₁ near −3.5 and a small ε₂.", "From 6.11 eV to 6.48 eV, ε₁ is negative for one polarisation and positive for another, and that is the widest of several such stretches. But to count as hyperbolic it has to be larger in size than ε₂ in both, and no such range is 0.05 eV wide. Within that stretch it comes nearest at 6.38 eV, where ε is −0.42 + 7.2i at 30° from c and 0.42 + 7.3i at 16° from a."]}, "run_times": {"this_property": ["r²SCAN single point with independent-particle optics (12 atoms, 240 k-points, 120-point k-mesh for the optics, 194 bands, k·p interpolation between the k-points): 64 s on 16 vCPUs (AMD EPYC)."]}}